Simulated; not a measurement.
{"material": "amorphous SiO₂/largely crystalline HfO₂ with an oxide layer of 50% La and 50% Tm", "family": "dipole layers between amorphous silica and largely crystalline hafnia", "design": {"dopant": "La", "codopant": "Tm", "share": 50}, "added_cations_1e14_per_cm2": {"La": 3.63, "Tm": 3.63}, "method": "Learned potentials made this structure. NEP89 quenched the two films, and PET-MAD relaxed them, and then, with every mass set to 25 u, melted the middle of the stack at 5000 K, held it at 3200 K for 4.5 ps, cooled it to 1400 K in 9 ps and then to 100 K, and relaxed it. r²SCAN in our DFT code at 500 eV (PAW, Γ point, dipole correction) then relaxed it for up to 12 steps, towards 0.12 eV/Å. Atoms tagged 0 stayed where the potentials put them, and those tagged 2 moved as one body. The undoped stacks' and crystalline oxides' values were calculated beforehand in our DFT code, with the same PAW files. A threshold shift is the vacuum step of a blank, which is the same stack with a layer of HfO₂, less this stack's. The learned potential is poor for open 4f shells, so it melted Lu in place of Tm, and only the DFT relaxation tells the two apart. There Tm is trivalent, with its 4f electrons held in the core, so their levels are left out of the gap.", "check_against_measurements": {"summary": "This method missed its check against measured shifts twice. At first, against the stack with no layer, only three of La, Al, Y, Mg and Sc had the right sign, where four were asked. The blank was brought in after that, and Ti, Ta, Sr and three lanthanides were tried, the last with Y standing in for them in the melt. Differences between layers were then 0.32 V off (root mean square), where 0.25 was allowed and predicting no change gives 0.44. Against the blank, ten of the 11 shifts were too negative, and two of the three measured as positive weren't reproduced. The most negative shift was about twice the largest reported for it, and for the four new elements with negative measured shifts, differences were no better than predicting none. So the check supports a large change's direction, and not its size. Most measured doses are unknown, and two values are inferred from abstracts. The other elements, and the gap, thickness and energy, are unchecked.", "properties": {"threshold shift": {"bar": "missed, with differences between layers 0.32 V off, where 0.25 was allowed and predicting no change gives 0.44, and two of three measured positive shifts not reproduced", "least_change_taken_as_resolved": "0.75 V"}}}, "limits": "There is no silicon channel, gate metal or fixed charge, and the layer was put at the interface by hand. The potentials have no explicit long-range electrostatics. PET-MAD's energies favour large dipoles more than r²SCAN's do, so it probably exaggerates differences between layers. The slab's free faces can set its gap. The melt's height is fixed by an assumed volume for each oxide, which the added thickness mostly repeats.", "caution": "Some of these results are doubtful; see the notes after them.", "zero_of_the_shifts": "The blank only adds HfO₂ to HfO₂, which should shift nothing, yet its vacuum step lies 0.26 ± 0.05 V from that of the stack with no layer, for an unknown cause. So the zero of these shifts is unsure by about that much, and those from the blank were mostly more negative than the measured ones.", "cells": 128, "threshold_shift_V": {"mean": -0.441, "standard_error": 0.075}, "added_thickness_angstrom": {"mean": 2.691, "standard_error": 0.025}, "slab_gap_r2SCAN_plus_HSE06_opening_eV": {"mean": 5.004, "standard_error": 0.039}, "energy_per_cation_from_crystalline_oxide_eV": {"mean": -0.215, "standard_error": 0.033}, "single_cells_shifts_V": [-0.12, -0.37, -1.01, 0.85, -0.87, 0.27, -0.52, -1.76, 0.75, -0.95, 0.12, -0.77, 0.36, -0.54, -0.65, 0.49, -2.28, 0.27, -0.57, 0.37, -0.59, -0.9, -0.71, -0.79, -1.32, 0.93, -0.7, 0.76, -0.37, 0.87, -0.19, -0.73, -0.02, -0.25, 0.11, -1.24, 0.25, 0.39, -0.55, -0.84, -0.34, 1.52, -0.4, -0.11, -0.0, -0.39, -0.26, 0.66, -0.12, -1.18, -1.35, -0.88, 0.27, -0.18, 0.15, -0.63, -0.28, -0.74, -0.81, -1.88, 1.62, -2.79, -1.94, -0.36, 0.07, 0.03, -1.32, 0.28, -1.48, -0.54, 0.13, -0.28, 0.28, -0.47, -0.86, -1.59, -0.68, -0.83, -2.01, 0.71, -1.39, 0.35, -0.22, -1.42, -0.16, -1.61, -2.37, 1.72, -0.71, -2.12, -1.15, -0.91, -0.05, 0.1, -1.22, 0.55, -0.11, -1.3, -0.26, -1.47, -1.67, 0.13, 1.01, -0.68, 1.15, -0.14, 0.13, -1.21, -0.1, -0.24, -0.38, -1.48, -0.56, -0.16, -1.3, -0.22, 0.56, -0.33, 0.71, -0.47, -1.54, 0.48, 0.69, -0.78, -1.59, -1.12, -1.29, -0.54], "report": "Means over 128 cells, each ± its standard error. Of its oxygens, 47% also bind Si and 56% Hf. Its depths have a standard deviation of 2.0 Å.\nTm: effective coordination number 5.2, with Tm–O bonds of 2.21 Å. Of its oxygens, 48% also bind Si and 54% Hf. Its depths have a standard deviation of 2.1 Å.\nAgainst the stack with no layer, Si–O–Si bridges change by −3.3 ± 0.2 a cell, and oxygens on just one Si by +6.6 ± 0.4. Against the blank, whose HfO₂ itself opens about two bridges, they change by −1.2 ± 0.2 and +2.5 ± 0.4.\nThickness added to the stack with no layer: +2.69 ± 0.02 Å. The melt was held 2.81 Å taller, by an assumed 38.7 Å³ for each added cation with its oxygen, so this thickness mostly repeats an input.\nGap of the whole slab: 5.00 ± 0.04 eV, against 5.09 in the blank. It is r²SCAN's mean of 3.95 eV, plus the 1.05 eV that HSE06 adds in 4 of the cells.\nIn r²SCAN the highest filled state lies 94% on O, with 30% in the two unmelted outer layers. In r²SCAN the lowest empty state lies 43% on O, 37% on Hf, 14% on La, with 52% in the two unmelted outer layers. A state's shares are as our DFT code divides it among the atoms, and another division would give other shares.\nEnergy to take in a cation from La₂O₃ (space group 164, relaxed in r²SCAN in VASP) and Tm₂O₃ (space group 206, relaxed in r²SCAN in VASP): −0.21 ± 0.03 eV. It includes what the fast quench leaves in the glass.\nThe learned potential is poor for open 4f shells, so it melted Lu in place of Tm, and only the DFT relaxation tells the two apart. There Tm is trivalent, with its 4f electrons held in the core, so their levels are left out of the gap.\nr²SCAN's root mean square force on the melted atoms was 0.20 eV/Å before it relaxed them. The largest force left in a cell has a median of 0.11 eV/Å, and is at most 3.02.", "notes_on_the_results": {"known_limit": "Where our DFT code holds a lanthanide's 4f shell in the core, it uses pslibrary's PAW files with an added f projector. That projector was set by agreement with VASP, so a repeat in VASP isn't wholly independent. "}, "run_times": ["melt and quench of 2 cells with the learned potential PET-MAD, 64 runs (164 atoms): 2,121 to 5,505 s each on 4 vCPUs (AMD EPYC, Intel Xeon).", "r²SCAN relaxation in our DFT code, 128 runs (164 atoms): 119 to 1,366 s each on 16 vCPUs (AMD EPYC, Intel Xeon).", "HSE06 single point in our DFT code, 4 runs (164 atoms): 464 to 1,400 s each on 16 vCPUs (AMD EPYC, Intel Xeon)."]}